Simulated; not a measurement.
{"formula": "Mg2ZrPd", "space_group": "Cmcm", "property": "relaxed structure and formation energy", "method": {"name": "r²SCAN", "program": "dft", "known_error": "On alloys and other crystals with few anions or none in our tests, it missed measured formation enthalpies by 0.05 eV per atom and volumes by 1.5% on average. Its competing phases and elements may have used any of our builds. Put on one zero, their energies agreed within 0.13 meV per atom in nine of ten, but about one magnetic run in fifty ended in another state."}, "notes": ["A learned potential took the relaxation's first steps, and DFT finished it. No distortion of lower symmetry was looked for, except any that an order of spins or orbitals brings, so the crystal may be unstable against one.", "The hull is built from a list of measured and predicted phases of these elements, in the same method. Most of those were relaxed by a learned potential and then loosely by DFT, which in a few left the potential's cell as it was.", "In our tests the cohesive energies of 22 transition metals missed by 0.4 eV per atom on average, and a compound carries its elements' errors in proportion.", "The states at the Fermi level are averaged over about 0.1 eV.", "The formation energy is relative to hcp Mg, ω-Zr (lower in r²SCAN than its usual form) and fcc Pd (ferromagnetic in r²SCAN, unlike the real metal; the moments lower that metal by about 10 meV per Pd atom).", "Our list of phases has no other structure of this formula, so none was compared."], "values": {"formation_energy_eV_per_atom": -0.323, "energy_above_hull_meV_per_atom": 79, "cohesive_energy_eV_per_atom": 3.63, "band_gap_eV": 0.0, "states_at_fermi_level_per_eV_per_atom": 0.61, "unenhanced_sommerfeld_coefficient_mJ_per_K2_per_mol_of_atoms": 1.45, "density_g_per_cm3": 5.16, "volume_Å3_per_atom": 19.83, "magnetic_order": "none", "dimensions_of_bonding": 3, "is_polar": false, "nearest_neighbours_Å": {"Mg–Pd": 2.72, "Zr–Pd": 2.72}, "neighbours": {"Mg": "3 Pd (2 at 2.72 and 1 at 2.83 Å), 3 Mg (1 at 2.95 and 2 at 2.99 Å) and 4 Zr (2 at 3.21 and 2 at 3.27 Å)", "Zr": "3 Pd (2 at 2.72 and 1 at 3.02 Å), 10 Mg (4 at 3.21, 4 at 3.27 and 2 at 3.51 Å) and 2 Zr at 3.66 Å", "Pd": "3 Zr (2 at 2.72 and 1 at 3.02 Å) and 6 Mg (4 at 2.72 and 2 at 2.83 Å)"}, "shortest_distances_of_other_pairs_Å": {"Pd–Pd": 3.66}, "lowest_mixture_of_other_formulas": [{"formula": "Mg26Pd7", "space_group": "Fm-3", "share_of_atoms": 0.635, "formation_energy_eV_per_atom": -0.366, "structure_is_by_analogy": true}, {"formula": "Zr2Pd", "space_group": "I4/mmm", "share_of_atoms": 0.346, "formation_energy_eV_per_atom": -0.49, "structure_is_from": "the Materials Project"}, {"formula": "Zr", "share_of_atoms": 0.019}], "energy_above_that_mixture_meV_per_atom": 79}, "structure": {"cell": {"a": 3.656, "b": 10.078, "c": 8.612}, "sites": [["Mg", "8f", 0, 0.1402, 0.0489], ["Zr", "4c", 0, 0.4431, 0.25], ["Pd", "4c", 0, 0.7431, 0.25]], "relaxed_in": "r²SCAN", "before_relaxation": {"source": "a calculated one from the Alexandria database", "space_group": "Cmcm", "cell": {"a": 3.686, "b": 10.098, "c": 8.632}, "sites": [["Mg", "8f", 0, 0.1397, 0.0474], ["Zr", "4c", 0, 0.4437, 0.25], ["Pd", "4c", 0, 0.7411, 0.25]]}}, "notes_on_the_results": {"notes": ["No lower state came from starting with parallel or opposed spins."]}, "run_times": {"relaxation_and_ground_state": ["The learned potential PET-MAD, first guess at the structure, which DFT may not use (8 atoms): 11 s on 4 vCPUs (Intel Xeon).", "r²SCAN single point, 7 runs (8 atoms): from 7 s (81 k-points, spin-polarised) to 25 s (192 k-points, spin-polarised, light settings) on 4 vCPUs, summing to 1.9 min.", "r²SCAN single point, 4 runs (16 atoms, 96 k-points, spin-polarised, light settings): 13 to 27 s each on 16 vCPUs (Intel Xeon), summing to 78 s.", "r²SCAN relaxation (8 atoms, 288 k-points, 6 steps): 12 s on 16 vCPUs (Intel Xeon).", "r²SCAN single point with band energies (8 atoms, 288 k-points, bands at 238 k-points): 13 s on 16 vCPUs (Intel Xeon).", "Together these used 36 vCPU-minutes."]}}